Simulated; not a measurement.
{"formula": "In2Sn7", "space_group": "P-31m", "property": "Bader charges", "method": {"name": "r²SCAN, with Bader's analysis of the density", "program": "our DFT code", "known_error": "In our tests on over 100 crystals, our DFT code's and VASP's mean charges of an element differed by 0.01 e in the median, and by about 0.3 e at most, in perchlorates, where our DFT code's match a calculation with all the electrons."}, "notes": ["A Bader charge is not an oxidation state: in a salt it's usually smaller, and in an alloy it also counts how the atoms share the space.", "Our own script averages the atoms' charges, and gives any maximum of the density on a bond between two like atoms of a non-metal or metalloid to those atoms.", "Electrons between the atoms, as in an electride, count as an atom's unless the density has a maximum there.", "The values leave out spin–orbit coupling.", "The remaining notes are on the crystal's structure and ground state.", "r²SCAN puts grey tin, the reference for Sn, about 0.1 eV per atom too far below white tin, the metal (against the real difference in Mehl et al., arXiv:2010.07168). So a metal's formation energy can be about 0.1 eV too high for each Sn atom, as our fit to measured intermetallics also finds, with a wide scatter. That changes its energy above the hull only where elemental Sn is a competing phase."], "structure": {"cell": {"a": 5.816, "c": 8.353}, "sites": [["In", "2c", "1/3", "2/3", 0], ["Sn", "1a", 0, 0, 0], ["Sn", "6k", 0.3314, 0, 0.3346]], "relaxed_in": "r²SCAN", "starting_structure": "a calculated one from the Alexandria database"}, "values": {"mean_charges_e": {"In": 0.1, "Sn": -0.03}, "mean_basin_volumes_Å3": {"In": 25.8, "Sn": 27.6}}, "ground_state": {"method": "r²SCAN", "program": "our DFT code", "energy_above_hull_meV_per_atom": 184, "magnetic_order": "none"}, "run_times": {"this_property": ["Our DFT code, r²SCAN single point with Bader charges (9 atoms, 384 k-points): 22 s on 4 vCPUs (AMD EPYC)."]}}